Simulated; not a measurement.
{"formula": "Ba6Po5Se", "space_group": "C2/m", "property": "orbital make-up of the electronic states", "method": {"name": "r²SCAN+rVV10, with Löwdin's projections of the states", "program": "our DFT code", "known_error": "In our tests on 61 crystals, our DFT code and VASP agreed within 0.05 eV on a centre and 1 point on a share nine times in ten, but another choice of orbitals often changes a share by 10 to 60% of itself, and typically moves a centre by 0.1 eV, or by 0.3 for an early metal's d and 0.7 for a metal's p."}, "notes": ["Our DFT code projects the states on free atoms' orbitals, made orthogonal by Löwdin's method, and our own script averages over energy, so counts and shares are approximate.", "A shell's centre is the mean energy of the middle 80% of its filled states, over all its element's atoms, and its marks are the means around their 10% and 90% points. Its count includes its share of the bonds, so a formally empty shell has one too.", "Energies are from the valence-band top, and states are counted down to −17 eV. A shell may have gaps between its marks, so its centre is a mean and needn't be a level. Weight in a distant band can pull a mark far out, and the centre too.", "The shares of the highest filled and the lowest empty state are means over any states that are degenerate with them. Those within 0.3 eV can differ, since a flatter band nearby can outweigh that state.", "The rest of the states lies in shells that aren't named, such as most elements' outer s, or in no orbital, as between the atoms. Most metals' empty p shells aren't projected on, so their neighbours' counts and shares take in part of that weight.", "The empty d shell of Ba is projected on for the shares, and not for the counts.", "The d shell of Ba is wide enough to take in part of the neighbours' states, so its weight in the filled states can be too high.", "These states are calculated without spin–orbit coupling, which would split Ba 5p, Po 6p and Se 4p.", "The remaining notes are on the crystal's structure and ground state.", "Nearly all the compounds of Po from which the hull is built are copies of like elements' compounds, so a missing competing phase is likelier than usual.", "Without spin–orbit coupling, the gap in r²SCAN+rVV10 of a compound of Pb, Bi or Po can be far wider than the real one, as it is in PbTe and Bi₂Te₃.", "With spin–orbit coupling a gap in r²SCAN+rVV10 is usually too narrow, so it needn't be nearer the real one than the gap without."], "structure": {"cell": {"a": 8.651, "b": 14.975, "c": 8.642, "beta": 109.51}, "sites": [["Ba", "4i", 0.2614, 0, 0.7437], ["Ba", "8j", 0.241, 0.3398, 0.7426], ["Po", "2a", 0, 0, 0], ["Po", "4g", 0, 0.3295, 0], ["Po", "4h", 0, 0.1662, 0.5], ["Se", "2d", 0, 0.5, 0.5]], "relaxed_in": "r²SCAN+rVV10", "starting_structure": "a guess, made by putting other elements into another crystal's structure, with its cell estimated from like compounds, by learned potentials and a fit to DFT's volumes"}, "values": {"filled_shells": {"Ba 5p": {"electrons_per_atom": 6.0, "centre_eV": -12.84, "lower_mark_eV": -13.2, "upper_mark_eV": -12.2}, "Po 6p": {"electrons_per_atom": 5.4, "centre_eV": -1.01, "lower_mark_eV": -1.8, "upper_mark_eV": -0.5}, "Se 4p": {"electrons_per_atom": 5.4, "centre_eV": -1.48, "lower_mark_eV": -2.0, "upper_mark_eV": -1.0}}, "shares_within_0.3_eV_of_the_valence_band_top_percent": {"Po 6p": 86, "Ba 5d": 8, "Se 4p": 4, "the rest": 3}, "shares_within_0.3_eV_of_the_conduction_band_bottom_percent": {"Ba 5d": 95, "Po 6p": 2, "the rest": 3}, "shares_of_the_highest_filled_state_percent": {"Po 6p": 92, "Se 4p": 5, "Ba 5d": 1, "the rest": 3}, "shares_of_the_lowest_empty_state_percent": {"Ba 5d": 98, "the rest": 2}}, "ground_state": {"method": "r²SCAN+rVV10", "program": "our DFT code", "energy_above_hull_meV_per_atom": 16, "magnetic_order": "none"}, "notes_on_the_results": {"notes": ["The highest energy at which Ba 5p holds most of the states is −12.70 eV, and the next band begins 1.00 eV above that."]}, "run_times": {"this_property": ["Our DFT code, r²SCAN+rVV10 single point with density of states, 2 runs (12 atoms, 48 k-points, 448-point k-mesh for the density of states): 83 s to 1.8 min each on 16 vCPUs (Intel Xeon).", "Of these, the runs added for the analysis of the shells (methods run: r²SCAN+rVV10) used 29 vCPU-minutes.", "Of these, the runs added for the analysis of the band edges (methods run: r²SCAN+rVV10) used 22 vCPU-minutes.", "A calculation may also rest on runs that weren't added for it."]}}